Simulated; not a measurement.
{"reaction": "AsH2Ph → AsH + C6H6", "what": "Reductive elimination of H–Ph from phenylarsine, in the gas", "ligands": {"Ph": "phenyl"}, "about": "Each species is calculated as one uncharged molecule in vacuum, in its lowest form found, whatever its form in a real solid, liquid or vapour. Molecules are chosen to fill series, and some have never been made.", "series": ["Reductive elimination of H–Ph from MH2Ph, in the gas", "Reductive elimination of H–X from AsH2X, in the gas"], "method": {"program": "The DFT code, in Gaussian basis sets, with all electrons and scalar relativity (X2C).", "structures": "Shapes, conformers and spins were searched with the learned potential OrbMol-v2. The lowest few of each spin were then relaxed in PBE0-D3(BJ), which also gave the harmonic vibrations. That used x2c-TZVPPall on C and H, and the energies' basis on other atoms.", "energies": "Single points on those structures, each with a search for lower electronic states, in x2c-TZVPPall (quadruple zeta from K on) with added diffuse functions, and with no counterpoise correction. Open shells are unrestricted, and so is a singlet where that lowers it. Each species has the spin that is lowest in ωB97M-V, which is the main method. ωB97M(2) is a double hybrid.", "CCSD(T)": "On restricted Hartree–Fock orbitals, in x2c-TZVPPall, plus MP2's change on going to x2c-QZVPPall with added diffuse functions. Hf to Hg instead have cc-pwCVTZ-PP and cc-pwCVQZ-PP, with core potentials. The valence is correlated, with any shells just under it, and the rest is frozen. It isn't extrapolated to a complete basis.", "thermal_terms": "An ideal gas at 1 bar, of rigid rotors with PBE0-D3(BJ)'s unscaled harmonic vibrations. The entropy of modes under about 100 cm⁻¹ is damped by Grimme's formula. Only one conformer counts, so entropies and free energies of floppy molecules are rough. All the methods share these terms, and the spin–orbit shift.", "charges_and_bond_orders": "Intrinsic charges and spin populations come from the DFT code's own form of intrinsic atomic orbitals, and bond orders are Wiberg–Mayer indices in similar orbitals.", "spin_orbit_coupling": "Only degenerate radicals' first-order lowering is counted, from their PBE0 orbitals, or for a free atom from the DFT code's built-in PBE atom."}, "check_against_measurements": "This reaction counts as unchecked, as the check had too few cases like it. On 16 measured enthalpies of reductive elimination (of H2, CH4, SiH4 or a halogen, mostly from groups 13 and 14), ωB97M-V is off by a mean of 11 kJ/mol (3.7%), and passes the marks that were set beforehand.", "check_of_the_search": "Of 139 random reactions that were searched again, with 2.5 times the effort and other random starts, 0 of 263 species and 2 of 32 saddles came out over 4 kJ/mol lower. The largest fall in a barrier was 41 kJ/mol (13%). The reaction enthalpies moved by a mean of 0.1 kJ/mol (0.04%). That leaves out 1 whose repeat hadn't ended.", "doubts": ["Some of these results are doubtful; see the notes after them."], "products_less_reactants": {"enthalpy_at_298_K_kJ_per_mol": {"ωB97M-V": 120.0, "PBE0-D3(BJ)": 127.1, "r²SCAN-D4": 123.4, "ωB97M(2)": 130.6, "CCSD(T)": 123.1}, "agreement": "The 5 values agree on its sign. They span 11 kJ/mol, or 9% of ωB97M-V's.", "its_parts_kJ_per_mol": {"ωB97M-V electronic energy": 119.5, "spin–orbit shift": -0.7, "PBE0-D3(BJ) zero-point energy": -1.4, "heating to 298 K": 2.7}, "PBE0-D3(BJ)_entropy_at_298_K_J_per_mol_K": 124, "ωB97M-V_Gibbs_energy_at_1_bar_kJ_per_mol": {"298 K": 83, "500 K": 57, "700 K": 32}, "D3(BJ)_dispersion's_part_of_PBE0's_value_kJ_per_mol": 9.9}, "barrier": {"path": "One step, in the reactant's spin, in which a hydrogen moves from the centre to the ligand, which leaves. No other mechanism was searched, and one may be faster. No saddle in the product's spin was searched, nor the crossing to it, so the real rate may be higher or lower by powers of ten.", "search": "It's the lowest found in 16 tries with the learned potential OrbMol-v2, refined in PBE0-D3(BJ). It was followed downhill to both sides in PBE0-D3(BJ) too.", "check_against_measurements": "This reaction counts as unchecked, as the check had too few cases like it. A check on 9 measured activation energies (of β-hydride elimination from alkyls of B, Al and Ga, and of the decay of SiH4, Si2H6 and GeH4) missed its marks, as only 5 gave a saddle in PBE0. With ωB97M-V added for such saddles, 9 of the same cases give one, and ωB97M-V is off by a mean of 10 kJ/mol (6.3%), and most on Si2H6, whose saddle lies under its products. Its changes between like molecules are 83% off, and too few are clear for a verdict.", "notes": ["The saddle is a singlet, and leads to products of that spin or to their complex. Reaching the triplet product needs a change of spin, and a saddle in that spin may lie lower."], "from_the_separate_reactants_to_the_saddle_without_tunnelling": {"enthalpy_at_298_K_kJ_per_mol": {"ωB97M-V": 184.9, "PBE0-D3(BJ)": 184.1, "r²SCAN-D4": 181.3, "ωB97M(2)": 190.0, "CCSD(T)": 189.4}, "agreement": "The 5 values agree on its sign. They span 9 kJ/mol, or 5% of ωB97M-V's.", "its_parts_kJ_per_mol": {"ωB97M-V electronic energy": 186.4, "spin–orbit shift": 0.0, "PBE0-D3(BJ) zero-point energy": -0.7, "heating to 298 K": -0.8}, "PBE0-D3(BJ)_entropy_at_298_K_J_per_mol_K": 2, "ωB97M-V_Gibbs_energy_at_1_bar_kJ_per_mol": {"298 K": 184, "500 K": 184, "700 K": 184}, "D3(BJ)_dispersion's_part_of_PBE0's_value_kJ_per_mol": 0.5}, "saddle_in_PBE0-D3(BJ)": {"imaginary_wavenumber_cm⁻¹": 293, "breaking": [{"bond": "As–H", "length_Å": 1.982, "order": 0.15}, {"bond": "As–C", "length_Å": 2.287, "order": 0.44}], "forming": [{"bond": "C–H", "length_Å": 1.127, "order": 0.76}], "moving_hydrogen's_intrinsic_charge_e": 0.22, "centre's_intrinsic_charge_e": -0.16, "atoms_Å": "As 0.000 0.000 0.000; H -1.045 1.058 0.353; H -1.076 -0.763 1.480; C -2.696 -1.674 0.319; C -3.220 -2.881 -0.087; C -2.457 -4.043 0.012; C -1.177 -4.004 0.548; C -0.647 -2.801 0.974; C -1.387 -1.623 0.820; H -3.271 -0.761 0.233; H -4.223 -2.926 -0.493; H -2.873 -4.987 -0.319; H -0.600 -4.916 0.643; H 0.345 -2.748 1.406"}}, "rates": {"method": "Transition-state theory for this one path, with no tunnelling or recrossing. It's capped where the step or its reverse would outrun the collisions of hard spheres 5 Å across. No saddle in the product's spin was searched, nor the crossing to it, so the real rate may be higher or lower by powers of ten. It's the forward rate alone, in the high-pressure limit, so a small molecule at a reactor's pressure can be far slower, and a surface far faster. The rates aren't checked against measurements, and an error of 10 kJ/mol changes one 8-fold at 300 °C. The methods share their entropies, whose error can be tenfold too, and isn't in the spread.", "200 °C": {"log10_of_the_rate_per_s": {"ωB97M-V": -7.3, "PBE0-D3(BJ)": -7.2, "r²SCAN-D4": -6.9, "ωB97M(2)": -7.9, "CCSD(T)": -7.8}, "spread_across_methods_in_powers_of_ten": 1.0, "in_ωB97M-V": {"set_by": "the saddle", "ΔH_kJ_per_mol": 184, "log10_of_the_prefactor_of_exp(−ΔH/RT)_per_s": 13.0}}, "300 °C": {"log10_of_the_rate_per_s": {"ωB97M-V": -3.7, "PBE0-D3(BJ)": -3.6, "r²SCAN-D4": -3.3, "ωB97M(2)": -4.1, "CCSD(T)": -4.1}, "spread_across_methods_in_powers_of_ten": 0.8, "in_ωB97M-V": {"set_by": "the saddle", "ΔH_kJ_per_mol": 183, "log10_of_the_prefactor_of_exp(−ΔH/RT)_per_s": 13.0}}, "400 °C": {"log10_of_the_rate_per_s": {"ωB97M-V": -1.1, "PBE0-D3(BJ)": -1.0, "r²SCAN-D4": -0.8, "ωB97M(2)": -1.5, "CCSD(T)": -1.4}, "spread_across_methods_in_powers_of_ten": 0.7, "in_ωB97M-V": {"set_by": "the saddle", "ΔH_kJ_per_mol": 183, "log10_of_the_prefactor_of_exp(−ΔH/RT)_per_s": 13.1}}}, "species": [{"species": "AsH2Ph", "name": "phenylarsine", "formula": "C6H7As", "spin": "singlet", "starts_relaxed": {"by the learned potential": 24, "by DFT, until clearly higher": 1}, "in_PBE0-D3(BJ)": {"bonds_to_the_centre": [{"ligand": "H", "count": 2, "distances_Å": {"As–H": 1.52}, "bond_order": 0.98, "relaxed_force_constant_N_per_m": 278, "ligand's_intrinsic_charge_e": -0.02}, {"ligand": "Ph", "count": 1, "distances_Å": {"As–C": 1.954}, "bond_order": 0.97, "relaxed_force_constant_N_per_m": 261, "ligand's_intrinsic_charge_e": -0.16}], "angles_degrees": {"C–As–H": [96], "H–As–H": [91]}, "centre's_charge_e": {"intrinsic": 0.21, "Bader": 0.85}, "dipole_moment_D": 1.0, "highest_filled_level_eV": -7.38, "orbital_gap_eV": 6.62, "zero_point_energy_kJ_per_mol": 279.4, "entropy_at_298_K_J_per_mol_K": 352, "strongest_harmonic_infrared_bands_[cm⁻¹,km/mol]": [[728, 84], [738, 47], [996, 15], [2186, 192], [3203, 21]], "atoms_Å": "As 0.000 0.000 0.000; H -0.521 0.785 -1.193; H -1.069 0.590 0.906; C -2.307 -1.667 -0.803; C -2.938 -2.870 -1.072; C -2.244 -4.066 -0.945; C -0.917 -4.053 -0.548; C -0.285 -2.846 -0.279; C -0.974 -1.645 -0.403; H -2.857 -0.738 -0.904; H -3.976 -2.876 -1.383; H -2.739 -5.006 -1.156; H -0.370 -4.983 -0.448; H 0.754 -2.842 0.031"}}, {"species": "AsH", "name": "arsenic monohydride", "formula": "HAs", "spin": "triplet", "⟨S²⟩_in_ωB97M-V": 2.004, "spins_tried": ["singlet", "triplet"], "starts_relaxed": {"by the learned potential": 18, "by DFT, until clearly higher": 2}, "in_PBE0-D3(BJ)": {"bonds_to_the_centre": [{"ligand": "H", "count": 1, "distances_Å": {"As–H": 1.528}, "bond_order": 1.0, "relaxed_force_constant_N_per_m": 274, "ligand's_intrinsic_charge_e": -0.01}], "centre's_charge_e": {"intrinsic": 0.01, "Bader": 0.28}, "centre's_intrinsic_spin_population": 2.05, "dipole_moment_D": 0.14, "highest_filled_level_eV": -6.99, "orbital_gap_eV": 4.14, "zero_point_energy_kJ_per_mol": 12.9, "entropy_at_298_K_J_per_mol_K": 208, "strongest_harmonic_infrared_bands_[cm⁻¹,km/mol]": [[2162, 119]], "atoms_Å": "As 0.000 0.000 0.000; H -1.428 -0.419 0.349"}}, {"species": "C6H6", "name": "benzene", "formula": "C6H6", "smiles": "c1ccccc1", "spin": "singlet"}], "notes_on_the_results": {"doubts": ["The DFT code warned of the saddle in ωB97M-V (changed spin), so that method's value is less sure.", "The DFT code warned of the saddle in ωB97M(2) (changed spin), so that method's value is less sure.", "The DFT code warned of the saddle in r²SCAN-D4 (changed spin), so that method's value is less sure."]}, "run_times": ["search over shapes, conformers and spins, with the learned potential OrbMol-v2, 3 runs (2 to 14 atoms): 13 to 54 s each on 4 vCPUs (AMD EPYC).", "PBE0-D3(BJ) relaxations and vibrations, in the DFT code (14 atoms): 112 s on 8 vCPUs (AMD EPYC).", "single points in four functionals, with PBE0's charges and bond orders, in the DFT code, 2 runs (14 atoms): 95 to 138 s each on 8 vCPUs (AMD EPYC).", "PBE0-D3(BJ) relaxations and vibrations, in the DFT code, 2 runs (2 to 12 atoms): 11 to 37 s each on 4 vCPUs (AMD EPYC).", "single points in four functionals, with PBE0's charges and bond orders, in the DFT code, 2 runs (2 to 12 atoms): 10 to 59 s each on 4 vCPUs (AMD EPYC).", "CCSD(T) in a triple-zeta basis, and MP2 in a quadruple-zeta one, in the DFT code, 3 runs (12 to 14 atoms): 21 to 124 s each on 16 vCPUs (AMD EPYC).", "CCSD(T) in a triple-zeta basis, and MP2 in a quadruple-zeta one, in the DFT code (2 atoms): 4 s on 4 vCPUs (AMD EPYC).", "search for the saddle point, with the learned potential OrbMol-v2 (14 atoms): 132 s on 4 vCPUs (AMD EPYC).", "PBE0-D3(BJ) saddle search and vibrations, in the DFT code (14 atoms): 458 s on 8 vCPUs (AMD EPYC)."]}